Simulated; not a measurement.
{"formula": "Co5GaAl4", "space_group": "P4/mmm", "property": "magnetic moments under pressure", "method": {"name": "r²SCAN, from cells of slightly less and more volume with the shape and atoms relaxed, at 0 K", "program": "dft", "known_error": "In our tests of r²SCAN on three strongly magnetic metals, the net moment's fall with pressure was within 12% of the measured one in two of them, but three times too small in YFe₂, and in 29 crystals whose d ln m/d ln V was 1 or more, another meta-GGA found no magnetic order in half, and typically differed by a factor of two in the rest."}, "notes": ["The remaining notes are on the crystal's structure and ground state.", "r²SCAN can give a metal moments that are too large, or that the real one lacks, and can choose the wrong order."], "caution": "The crystal's structure or ground state is in some doubt; see the notes after the results.", "values": {"log_moment_slope_with_log_volume": 4.63, "hydrostatic_bulk_modulus_GPa": 174}, "structure": {"cell": {"a": 2.854, "c": 14.05}, "sites": [["Co", "1a", 0, 0, 0], ["Co", "2g", 0, 0, 0.1997], ["Co", "2g", 0, 0, 0.3998], ["Ga", "1d", 0.5, 0.5, 0.5], ["Al", "2h", 0.5, 0.5, 0.0998], ["Al", "2h", 0.5, 0.5, 0.299]], "relaxed_in": "r²SCAN", "starting_structure": "a calculated one from the Open Quantum Materials Database"}, "ground_state": {"method": "r²SCAN", "program": "dft", "energy_above_hull_meV_per_atom": 0, "magnetic_order": "antiferromagnetic"}, "notes_on_the_results": {"notes": ["With 2% less and more volume (steps of 0.02 in ln V), and the shape and atoms relaxed, in the same magnetic order, the pressure changes by +3.67 and −3.30 GPa, which is a bulk modulus of 174 GPa. Each 1% of volume changes a by 0.35% and c by 0.29%.", "The integral of the spin density's size, which is 0.36 μB per atom, changes by −8.98% when squeezed and by +9.56% when stretched, so d ln m/d ln V is 4.63.", "The remaining notes are on the crystal's structure and ground state.", "In its magnetic order, a distortion strains the crystal by up to 1.5%, which is averaged out in the structure that is given."]}, "run_times": {"this_property": ["r²SCAN relaxation in a fixed cell, 6 runs (20 atoms, 459 k-points, spin-polarised): from 17 s (1 step) to 44 s (4 steps) on 16 vCPUs (AMD EPYC), summing to 3.4 min."]}}